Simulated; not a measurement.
{"formula": "CuGaGeTe4", "space_group": "I-4", "property": "band gap under pressure", "method": {"name": "r²SCAN+rVV10, from cells of slightly less and more volume with the shape and atoms relaxed, at 0 K", "program": "dft", "known_error": "In our tests of r²SCAN on nine mostly stiff crystals without moments, the gap's dE/d ln V was on average 1.0 eV from the measured one and its dE/dP 7 meV per GPa, though a soft crystal's error per GPa can be many times that."}, "notes": ["The remaining notes are on the crystal's structure and ground state.", "r²SCAN+rVV10 puts Cu's and Ag's filled d levels too high, so such a compound's gap is typically 0.6 to 1.1 eV too narrow, and can close.", "With spin–orbit coupling a gap in r²SCAN+rVV10 is usually too narrow, so it needn't be nearer the real one than the gap without."], "caution": "Some of these results are doubtful; see the notes after them.", "structure": {"cell": {"a": 5.891, "c": 11.668}, "sites": [["Cu", "2a", 0, 0, 0], ["Ga", "2c", 0, 0.5, 0.25], ["Ge", "2b", 0, 0, 0.5], ["Te", "8g", 0.2271, 0.2667, 0.868]], "relaxed_in": "r²SCAN+rVV10", "starting_structure": "a calculated one, made by putting other elements into a structure from the Materials Project or the Crystallography Open Database and relaxing it with the learned potential PET-OMat"}, "values": {"gap_slope_with_pressure_meV_per_GPa": -67.7, "gap_slope_with_log_volume_eV": 2.67, "least_direct_gap_slope_with_log_volume_eV": -1.25, "hydrostatic_bulk_modulus_GPa": 39.5}, "ground_state": {"method": "r²SCAN+rVV10", "program": "dft", "energy_above_hull_meV_per_atom": 0, "band_gap_eV": 0.37, "band_gap_with_spin_orbit_eV": 0.16, "magnetic_order": "none"}, "notes_on_the_results": {"notes": ["With 1% less and more volume (steps of 0.01 in ln V), and the shape and atoms relaxed, the pressure changes by +0.41 and −0.38 GPa, which is a bulk modulus of 39.5 GPa. Each 1% of volume changes a by 0.32% and c by 0.35%.", "The r²SCAN+rVV10 gap changes by −28 meV when squeezed and by +26 meV when stretched, so dE/d ln V is 2.67 eV and dE/dP is −67.7 meV per GPa.", "The least direct gap changes by +11 meV when squeezed and by −14 meV when stretched, so its dE/d ln V is −1.25 eV and its dE/dP is 31.6 meV per GPa.", "Spin–orbit coupling more than halves the gap in r²SCAN+rVV10, so these values, which leave it out, may be far off."]}, "run_times": {"this_property": ["r²SCAN+rVV10 relaxation in a fixed cell, 7 runs (7 atoms, 200 k-points): from 7 s (2 steps) to 18 s (4 steps) on 16 vCPUs (AMD EPYC), summing to 80 s.", "r²SCAN+rVV10 single point with band energies, 3 runs (7 atoms, 128 k-points, bands at 44 k-points): 17 to 19 s each on 4 vCPUs (AMD EPYC), summing to 55 s.", "Together these used 25 vCPU-minutes."]}}